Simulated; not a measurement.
{"formula": "BaY4Ag5", "space_group": "P4/mmm", "property": "orbital make-up of the electronic states", "method": {"name": "r²SCAN, with Löwdin's projections of the states", "program": "our DFT code", "known_error": "In our tests on 61 crystals, our DFT code and VASP agreed within 0.05 eV on a centre and 1 point on a share nine times in ten, but another choice of orbitals often changes a share by 10 to 60% of itself, and typically moves a centre by 0.1 eV, or by 0.3 for an early metal's d and 0.7 for a metal's p."}, "notes": ["Our DFT code projects the states on free atoms' orbitals, made orthogonal by Löwdin's method, and our own script averages over energy, so counts and shares are approximate.", "A shell's centre is the mean energy of the middle 80% of its filled states, over all its element's atoms, and its marks are the means around their 10% and 90% points. Its count includes its share of the bonds, so a formally empty shell has one too.", "Energies are from the Fermi level, and states are counted down to −12 eV, or −17 for Ba 5p and Y 4d. A shell may have gaps between its marks, so its centre is a mean and needn't be a level. Weight in a distant band can pull a mark far out, and the centre too.", "Densities of states are of both spins, and are converged to about 5%, except beside narrow peaks and in dips. Those at the Fermi level are averaged over about 0.1 eV, so beside a steep edge they take in its tail.", "The rest of the states lies in shells that aren't named, such as most elements' outer s, or in no orbital, as between the atoms. Most metals' empty p shells aren't projected on, so their neighbours' counts and shares take in part of that weight.", "The empty d shell of Ba is projected on for the shares, and not for the counts.", "The d shells of Ba and Y are wide enough to take in part of the neighbours' states, so their weight in the filled states and at the Fermi level can be too high.", "These states are calculated without spin–orbit coupling, which would split Ba 5p."], "structure": {"cell": {"a": 3.687, "c": 18.708}, "sites": [["Ba", "1a", 0, 0, 0], ["Y", "2g", 0, 0, 0.2135], ["Y", "2g", 0, 0, 0.405], ["Ag", "1d", 0.5, 0.5, 0.5], ["Ag", "2h", 0.5, 0.5, 0.1286], ["Ag", "2h", 0.5, 0.5, 0.3087]], "relaxed_in": "r²SCAN", "starting_structure": "a calculated one from the Alexandria database"}, "values": {"filled_shells": {"Ba 5p": {"electrons_per_atom": 6.0, "centre_eV": -14.2, "lower_mark_eV": -14.8, "upper_mark_eV": -13.7}, "Y 4d": {"electrons_per_atom": 2.2, "centre_eV": -1.87, "lower_mark_eV": -5.3, "upper_mark_eV": -0.2}, "Ag 4d": {"electrons_per_atom": 9.8, "centre_eV": -5.15, "lower_mark_eV": -5.5, "upper_mark_eV": -4.7}}, "states_at_the_fermi_level_per_eV_per_atom": 0.7, "mean_states_per_eV_per_atom_in_ranges_from_the_fermi_level": {"−1.5 to 0 eV": 0.55, "−0.3 to 0 eV": 0.71, "0 to 0.3 eV": 0.66, "0 to 1.5 eV": 0.83}, "shares_at_the_fermi_level_percent": {"Y 4d": 52, "Ba 5d": 14, "Ag 4d": 4, "the rest": 30}, "states_at_the_fermi_level_per_eV_per_atom_of_its_element": {"Ba 5d": 0.97, "Y 4d": 0.92, "Ag 4d": 0.056}}, "ground_state": {"method": "r²SCAN", "program": "our DFT code", "energy_above_hull_meV_per_atom": 28, "magnetic_order": "none"}, "notes_on_the_results": {"notes": ["Within 1.5 eV of the Fermi level the density of states, per eV and atom and averaged over about 0.1 eV, is highest (1.47) at +0.65 eV. It stays above half of that from +0.33 to +0.93 eV. Within 1.5 eV of the Fermi level it is lowest (0.18) at the lower end of that range."]}, "run_times": {"this_property": ["Our DFT code, r²SCAN single point with density of states, 2 runs (10 atoms, 300 k-points, 1,296-point k-mesh for the density of states): 22 to 27 s each on 16 vCPUs (AMD EPYC).", "Of these, the runs added for the analysis of the shells (methods run: r²SCAN) used 5.9 vCPU-minutes.", "Of these, the runs added for the analysis of the Fermi level (methods run: r²SCAN) used 7.2 vCPU-minutes.", "A calculation may also rest on runs that weren't added for it."]}}